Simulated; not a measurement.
{"formula": "Ba2Pd2Ge", "space_group": "Fdd2", "property": "band gap", "method": {"name": "HSE06, without phonons or spin–orbit coupling", "program": "dft", "known_error": "In our tests HSE06 closed several narrow gaps, of up to 0.3 eV, and an optical one of 0.75 eV. A zero can also be false where the real crystal has a lower symmetry."}, "caution": "The crystal's structure or ground state is in some doubt; see the notes after the results.", "values": {"band_gap_eV": 0.0}, "structure": {"cell": {"a": 10.745, "b": 15.951, "c": 6.13}, "sites": [["Ba", "16b", 0.0816, 0.2012, 0], ["Pd", "16b", 0.0913, 0.1269, 0.4943], ["Ge", "8a", 0, 0, 0.2768]], "relaxed_in": "r²SCAN", "starting_structure": "a calculated one, made by putting other elements into a structure from the Materials Project or the Crystallography Open Database and relaxing it with the learned potential PET-OMat"}, "ground_state": {"method": "r²SCAN", "program": "dft", "energy_above_hull_meV_per_atom": 19, "band_gap_eV": 0.0, "magnetic_order": "none"}, "notes_on_the_results": {"notes": ["The valence and conduction bands overlap, by at least 0.03 eV.", "The remaining notes are on the crystal's structure and ground state.", "The ground state's bands, in r²SCAN, touch or overlap only slightly, and that functional can close a real gap."]}, "run_times": {"this_property": ["HSE06 single point with band energies (10 atoms, 75 k-points, bands at 9 k-points): 49 s on 16 vCPUs (AMD EPYC)."]}}